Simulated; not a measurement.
{"formula": "Fe3NiAs8", "space_group": "P2/m", "property": "orbital make-up of the electronic states", "method": {"name": "r²SCAN, with Löwdin's projections of the states", "program": "our DFT code", "known_error": "In our tests on 61 crystals, our DFT code and VASP agreed within 0.05 eV on a centre and 1 point on a share nine times in ten, but another choice of orbitals often changes a share by 10 to 60% of itself, and typically moves a centre by 0.1 eV, or by 0.3 for an early metal's d and 0.7 for a metal's p."}, "notes": ["Our DFT code projects the states on free atoms' orbitals, made orthogonal by Löwdin's method, and our own script averages over energy, so counts and shares are approximate.", "A shell's centre is the mean energy of the middle 80% of its filled states, over all its element's atoms, and its marks are the means around their 10% and 90% points. Its count includes its share of the bonds, so a formally empty shell has one too.", "Energies are from the Fermi level, and states are counted down to −12 eV, or −17 for As 4s and As 4p. A shell may have gaps between its marks, so its centre is a mean and needn't be a level. Weight in a distant band can pull a mark far out, and the centre too.", "Densities of states are of both spins, and are converged to about 5%, except beside narrow peaks and in dips. Those at the Fermi level are averaged over about 0.1 eV, so beside a steep edge they take in its tail.", "The rest of the states lies in shells that aren't named, such as most elements' outer s, or in no orbital, as between the atoms. Most metals' empty p shells aren't projected on, so their neighbours' counts and shares take in part of that weight.", "The remaining notes are on the crystal's structure and ground state.", "r²SCAN puts the magnetic metals Cr, Fe and Co too low in energy beside many of their compounds, so one that has been made can seem unstable, most of all where that element is among its competing phases.", "r²SCAN can give a metal moments that are too large, or that the real one lacks, and can choose the wrong order."], "caution": "The crystal's structure or ground state is in some doubt; see the notes after the results.", "values": {"filled_shells": {"Fe 3d": {"electrons_per_atom": 7.0, "centre_eV": -1.89, "lower_mark_eV": -4.1, "upper_mark_eV": -0.5}, "Ni 3d": {"electrons_per_atom": 8.8, "centre_eV": -2.73, "lower_mark_eV": -4.3, "upper_mark_eV": -1.5}, "As 4s": {"electrons_per_atom": 1.7, "centre_eV": -11.15, "lower_mark_eV": -13.6, "upper_mark_eV": -6.3}, "As 4p": {"electrons_per_atom": 3.4, "centre_eV": -3.7, "lower_mark_eV": -7.9, "upper_mark_eV": -1.2}}, "states_at_the_fermi_level_per_eV_per_atom": 0.22, "mean_states_per_eV_per_atom_in_ranges_from_the_fermi_level": {"−1.5 to 0 eV": 0.79, "−0.3 to 0 eV": 0.3, "0 to 0.3 eV": 0.2, "0 to 1.5 eV": 0.36}, "shares_at_the_fermi_level_percent": {"Fe 3d": 58, "As 4p": 30, "Ni 3d": 5, "As 4s": 3, "the rest": 3}, "states_at_the_fermi_level_per_eV_per_atom_of_its_element": {"Fe 3d": 0.5, "Ni 3d": 0.14, "As 4s": 0.01, "As 4p": 0.099}}, "structure": {"cell": {"a": 5.187, "b": 3.019, "c": 11.913, "beta": 90.11}, "sites": [["Fe", "1a", 0, 0, 0], ["Fe", "2n", 0.4986, 0.5, 0.7479], ["Ni", "1c", 0, 0, 0.5], ["As", "2m", 0.1835, 0, 0.3148], ["As", "2m", 0.1866, 0, 0.8168], ["As", "2n", 0.3198, 0.5, 0.0691], ["As", "2n", 0.3214, 0.5, 0.5691]], "relaxed_in": "r²SCAN", "starting_structure": "a calculated one from the Materials Project"}, "ground_state": {"method": "r²SCAN", "program": "our DFT code", "energy_above_hull_meV_per_atom": 3, "magnetic_order": "ferrimagnetic", "kind_of_order_is_decided_in_this_method": false}, "notes_on_the_results": {"notes": ["Within 1.5 eV of the Fermi level the density of states, per eV and atom and averaged over about 0.1 eV, is highest (1.19) at −1.35 eV. Within 1.5 eV of the Fermi level it is lowest (0.20) at +0.15 eV.", "The remaining notes are on the crystal's structure and ground state.", "The magnetic order is undecided, since the lowest states are too close to rank with confidence."]}, "run_times": {"this_property": ["Our DFT code, r²SCAN single point with density of states (12 atoms, 252 k-points, 1,716-point k-mesh for the density of states, spin-polarised): 2.2 min on 16 vCPUs (AMD EPYC)."]}}